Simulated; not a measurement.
{"formula": "Mg4Pd5Au", "space_group": "P4/mmm", "property": "Mössbauer parameters", "of": {"nucleus": "197Au"}, "method": {"name": "r²SCAN", "program": "dft", "known_error": "Those of linear gold(I) were 11 to 38% too small, and those of square-planar gold(III) up to 1.9 mm/s off, most of all where the measured one is near zero."}, "notes": ["Spin–orbit coupling is left out, which can move the gradients at and beside Au. In our tests it moved some heavy elements' by next to nothing, and Bi's in Bi₂Se₃ by over half."], "structure": {"cell": {"a": 3.21, "c": 15.327}, "sites": [["Mg", "2g", 0, 0, 0.0999], ["Mg", "2g", 0, 0, 0.3018], ["Pd", "1c", 0.5, 0.5, 0], ["Pd", "2h", 0.5, 0.5, 0.1988], ["Pd", "2h", 0.5, 0.5, 0.3942], ["Au", "1b", 0, 0, 0.5]], "relaxed_in": "r²SCAN", "starting_structure": "a calculated one from the Alexandria database"}, "values": {"sites": {"Au": {"isomer_shift_mm_per_s": null, "quadrupole_splitting_mm_per_s": 0.18, "Vzz_1e21_V_per_m2": 1.66, "asymmetry": 0, "Vzz_axis": "along c (towards a neighbouring Mg)"}}}, "ground_state": {"method": "r²SCAN", "program": "dft", "energy_above_hull_meV_per_atom": 39, "magnetic_order": "none"}, "notes_on_the_results": {"notes": ["The parameters are for atoms at rest. Velocities are for the γ ray of 77.3 keV. The splitting has the sign of eQVzz, for the ground level's tabulated quadrupole moment Q of +547 mb (Stone, IAEA, INDC(NDS)-0833, 2021).", "At Au the isomer shift comes out as +1.30 mm/s.", "By Löwdin's projections in the DFT code, Au's d orbitals hold 9.79 electrons, and dxy + dx²−y² − (dxz + dyz)/2 − dz² is +0.02, with z along the axis of Vzz. These counts move charge from anions to cations, so they compare only between sites with like neighbours, and to about 0.03 electron. A positive imbalance makes Vzz more positive, but uneven p orbitals, which aren't counted, often outweigh it.", "The isomer shift is against a source in Pt, from the density at the nucleus by a straight line that is fitted to the measured shifts of 12 sites. It misses those by nearly a fifth of their range, so the shift isn't given as a value."]}, "run_times": {"this_property": ["r²SCAN single point with electric field gradients (10 atoms, 2,592 k-points): 3.0 min on 4 vCPUs (Intel Xeon).", "r²SCAN single point with electric field gradients on a coarser k-mesh as a check (10 atoms, 1,176 k-points): 30 s on 4 vCPUs (Intel Xeon).", "r²SCAN single point (10 atoms, 576 k-points): 23 s on 4 vCPUs (AMD EPYC).", "Together these used 15 vCPU-minutes."]}}